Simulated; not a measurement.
{"formula": "TbGa6", "space_group": "P4/nbm", "property": "optical response and colour of a metal", "method": {"name": "r²SCAN", "program": "our DFT code", "known_error": "In our tests on 21 metals, its reflectance near 633 nm missed the measured one by 4 percentage points in the median, but by 19 to 28 in copper, TiN and AuAl₂, and in an earlier test by 38 in VN."}, "notes": ["The spectrum is that of independent particles, without local fields or spin–orbit coupling. The free electrons' damping isn't calculated, but taken as 0.1 eV. The transitions between bands are smeared by 0.1 eV, and their lifetimes, which would smooth peaks and dips, are left out.", "A reflectance is a flat surface's at normal incidence, and the colour is that of its mirror reflection in daylight. They and ε are means over polarisations. The film is free-standing and has that mean ε, and the sunlight is AM1.5G. The sphere is far smaller than the wavelength, and a value for a range is a mean over photon energy.", "The 4f electrons of Tb are held in the core, so every transition from or to them is missing.", "The lowest plasmon is taken as the first energy at which ε₁ rises through zero with an ε₂ under 2, or under 5 if that zero is sharp. The strongest peak of energy loss can lie far higher. Over 8 eV ε₁ often grazes zero, so the plasmon can be many eV wide, and another zero could have counted. Its energy hasn't been tested against measurement.", "The remaining notes are on the crystal's structure and ground state.", "Tb is calculated as trivalent, with its 4f electrons held in the core, so their moment and levels are left out. Its PAW file is pslibrary's, regenerated with an added f projector that was set by agreement with VASP."], "structure": {"origin_choice": 2, "cell": {"a": 5.93, "c": 7.512}, "sites": [["Tb", "2c", 0.75, 0.25, 0], ["Ga", "4g", 0.25, 0.25, 0.1611], ["Ga", "8m", 0.0614, 0.9386, 0.349]], "relaxed_in": "r²SCAN", "starting_structure": "a calculated one from the Materials Project"}, "values": {"unscreened_plasma_energy_of_free_electrons_eV": 4.54, "least_unscreened_plasma_energy_over_polarisations_eV": 2.8, "polarisation_of_plasmon_and_onset": "across c", "lowest_plasmon_eV": 14.15, "interband_onset_eV": null, "reflectance_percent": {"450 nm": 66, "550 nm": 63, "633 nm": 65, "650 nm": 66}, "permittivity_at_633_nm": {"ε1": -0.45, "ε2": 37}, "interband_ε2": {"0.5 eV": 29, "0.75 eV": 38, "1 eV": 43, "1.25 eV": 44, "1.5 eV": 45, "2 eV": 36, "3 eV": 29, "5 eV": 6.3}, "plasmonic_quality_−ε1/ε2_at_633_nm": 0.01, "colour_CIELAB": {"L*": 84, "a*": 2, "b*": -2, "C*": 3}, "sunlight_absorbed_by_an_opaque_piece_percent": 35, "daylight_through_a_10_nm_film_percent": 12, "width_of_hyperbolic_range_eV": 0.0, "absorption_of_a_small_sphere_in_water_um2_per_um3": {"400 to 700 nm": 7.8, "700 to 1350 nm": 2.6}, "mean_interband_ε2_from_800_to_2500_nm": 41}, "ground_state": {"method": "r²SCAN", "program": "our DFT code", "energy_above_hull_meV_per_atom": 0, "magnetic_order_without_4f_moments": "none"}, "notes_on_the_results": {"notes": ["The free electrons' plasma energy is 4.54 eV (5.2 across c and 2.8 along c). The plasmon is given for light polarised across c, where the crystal conducts best. That polarisation's ε₁ first rises through zero at 0.71 eV, but with an ε₂ of 49 that is too damped to count as a plasmon. The lowest zero that is sharp, or has little loss, is the plasmon at 14.15 eV.", "Up to 8 eV, the mean ε₂ of the transitions between bands has a local peak of 47 at 1.4 eV. For light polarised across c, the ε₂ of the transitions between bands is already over 1 at 0.3 eV, the lowest energy that is looked at, so no onset is given. A clear window, in which it stays under 1 just above the plasmon, is looked for only where the plasmon lies under 5 eV.", "At 633 nm, by axis, ε is −9.5 + 34i across c and 18 + 42i along c. Depending on the polarisation, it reflects 67% across c and 61% along c, a contrast of 6 points.", "The absorption of a small sphere of it in water has no strong, clear peak between 0.5 and 5 eV, but rises to 46 μm² per μm³ by 5 eV. The sphere's plasmon needs ε₁ near −3.5 and a small ε₂.", "From 1.38 eV to 2.78 eV, ε₁ is negative for one polarisation and positive for another, and that is the widest of several such stretches. But to count as hyperbolic it has to be larger in size than ε₂ in both, and no such range is 0.05 eV wide. Within that stretch it comes nearest at 1.88 eV, where ε is −11 + 37i across c and 20 + 41i along c."]}, "run_times": {"this_property": ["Our DFT code, r²SCAN single point with independent-particle optics (14 atoms, 216 k-points, 87 empty bands): 51 min on 4 vCPUs (AMD EPYC)."]}}